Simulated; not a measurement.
{"formula": "Mg2Ni3As", "space_group": "P6_3/mmc", "property": "optical response and colour of a metal", "method": {"name": "r²SCAN", "program": "dft", "known_error": "In our tests on 21 metals, its reflectance near 633 nm missed the measured one by 4 percentage points in the median, but by 19 to 28 in copper, TiN and AuAl₂, and in an earlier test by 38 in VN."}, "notes": ["The spectrum is that of independent particles, without local fields or spin–orbit coupling. The free electrons' damping isn't calculated, but taken as 0.1 eV. The transitions between bands are smeared by 0.1 eV, and their lifetimes, which would smooth peaks and dips, are left out.", "A reflectance is a flat surface's at normal incidence, and the colour is that of its mirror reflection in daylight. They and ε are means over polarisations. The film is free-standing and has that mean ε, and the sunlight is AM1.5G. The sphere is far smaller than the wavelength, and a value for a range is a mean over photon energy. The dip is the lowest clear local minimum from 390 to 750 nm, and its place is only rough.", "These are the figures of the magnetic order that is given, and can change much with that order. The plasma energy and colour can be far off if the moments are false.", "The lowest plasmon is taken as the first energy at which ε₁ rises through zero with an ε₂ under 2, or under 5 if that zero is sharp. The strongest peak of energy loss can lie far higher. Over 8 eV ε₁ often grazes zero, so the plasmon can be many eV wide, and another zero could have counted. Its energy hasn't been tested against measurement."], "caution": "The crystal's structure or ground state is in some doubt; see the notes after the results.", "structure": {"cell": {"a": 4.976, "c": 7.485}, "sites": [["Mg", "4f", "1/3", "2/3", 0.0635], ["Ni", "6h", 0.8288, 0.6576, 0.25], ["As", "2a", 0, 0, 0]], "relaxed_in": "r²SCAN", "starting_structure": "a guess, made by putting other elements into another crystal's structure, and relaxing or resizing it with learned potentials"}, "values": {"unscreened_plasma_energy_of_free_electrons_eV": 2.78, "least_unscreened_plasma_energy_over_polarisations_eV": 2.28, "polarisation_of_plasmon_and_onset": "along c", "lowest_plasmon_eV": 17.02, "interband_onset_eV": null, "reflectance_percent": {"450 nm": 49, "550 nm": 51, "633 nm": 51, "650 nm": 51}, "permittivity_at_633_nm": {"ε1": -0.5, "ε2": 16}, "dip_in_reflectance": {"wavelength_nm": 600, "reflectance_percent": 49}, "interband_ε2": {"0.5 eV": 82, "0.75 eV": 50, "1 eV": 46, "1.25 eV": 27, "1.5 eV": 21, "2 eV": 15, "3 eV": 13, "5 eV": 6.9}, "plasmonic_quality_−ε1/ε2_at_633_nm": 0.03, "colour_CIELAB": {"L*": 77, "a*": -2, "b*": 0, "C*": 2}, "sunlight_absorbed_by_an_opaque_piece_percent": 43, "daylight_through_a_10_nm_film_percent": 26, "width_of_hyperbolic_range_eV": 0.0, "absorption_of_a_small_sphere_in_water_um2_per_um3": {"400 to 700 nm": 16, "700 to 1350 nm": 5.7}, "mean_interband_ε2_from_800_to_2500_nm": 42}, "ground_state": {"method": "r²SCAN", "program": "dft", "energy_above_hull_meV_per_atom": 0, "magnetic_order": "antiferromagnetic", "kind_of_order_is_decided_in_this_method": false}, "notes_on_the_results": {"notes": ["The free electrons' plasma energy is 2.78 eV (2.3 across c and 3.6 along c). The plasmon is given for light polarised along c, where the crystal conducts best. With the transitions between bands, the lowest plasmon lies at 17.02 eV, where that polarisation's ε₁ rises through zero and ε₂, with the free electrons' part, is 0.60.", "For light polarised along c, the ε₂ of the transitions between bands is already over 1 at 0.3 eV, the lowest energy that is looked at, so no onset is given. A clear window, in which it stays under 1 just above the plasmon, is looked for only where the plasmon lies under 5 eV.", "At 633 nm, by axis, ε is 4.1 + 14i across c and −9.7 + 19i along c. Depending on the polarisation, it reflects 44% across c and 64% along c, a contrast of 21 points by the unrounded values.", "The absorption of a small sphere of it in water has no strong, clear peak between 0.5 and 5 eV, but rises to 73 μm² per μm³ by 5 eV. The sphere's plasmon needs ε₁ near −3.5 and a small ε₂.", "From 1.66 eV to 2.88 eV, ε₁ is negative for one polarisation and positive for another, and that is the widest of several such stretches. But to count as hyperbolic it has to be larger in size than ε₂ in both, and no such range is 0.05 eV wide. Within that stretch it comes nearest at 2.10 eV, where ε is 6.0 + 15i across c and −7.2 + 17i along c.", "The remaining notes are on the crystal's structure and ground state.", "Learned potentials relaxed some other structures of this formula and put them higher, and DFT didn't calculate them, so one may still be lower.", "The magnetic order is undecided, since the lowest states are too close to rank with confidence. Only some starts reach its moments, and DFT often gives such a metal moments that the real one lacks, so this one's may not be real."]}, "run_times": {"this_property": ["r²SCAN single point with independent-particle optics (12 atoms, 700 k-points, 172 bands, k·p interpolation between the k-points, spin-polarised): 66 s on 16 vCPUs (AMD EPYC)."]}}